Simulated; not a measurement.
{"formula": "CsPtNpS3", "space_group": "Cmcm", "property": "plasma frequency and Fermi velocity", "method": {"name": "r²SCAN+rVV10", "program": "The DFT code and BoltzTraP2 26.3.1", "known_error": "In our tests on 28 metals, its plasma frequencies missed the measured ones by 13% in the median and were mostly too high, most of all in the magnets Fe and FeSn, at 1.7 and 2.6 times the measured."}, "notes": ["BoltzTraP2 interpolated the bands from 327 irreducible k-points. The sums over the Fermi surface are at 300 K, without spin–orbit coupling. The plasma frequency is Drude's, unscreened. All electrons are taken to have one mean free path λ, which isn't calculated. Correlations that make electrons heavier are left out.", "In reality an actinide's 5f bands are much changed by spin–orbit coupling and by correlation, which are left out, so these figures are only a rough guide wherever those bands reach the Fermi level.", "These are the figures of the magnetic order that is given, and can change much with that order.", "The remaining notes are on the crystal's structure and ground state.", "A partly filled 5f shell has several states in r²SCAN, and a calculation can end in one that is up to 0.1 eV per atom above the lowest, with another gap and another ranking of the magnetic orders.", "The ground state's moments on neptunium are the spins alone, without the orbital moments that spin–orbit coupling brings. The real moments on neptunium, and their order, may be quite different, or they may vanish.", "r²SCAN puts the filled 5f levels of neptunium too high and the empty ones too low, which can close a gap, and then makes its magnetic order unreliable.", "r²SCAN+rVV10 can give a metal moments that are too large, or that the real one lacks, and can choose the wrong order."], "caution": "The crystal's structure or ground state is in some doubt; see the notes after the results.", "values": {"plasma_frequency_eV": 1.73, "rms_fermi_velocity_1e5_m_per_s": 3.12, "resistivity_times_mean_free_path_1e-16_ohm_m2": 52.3, "lowest_plasma_frequency_eV": 0.24, "highest_plasma_frequency_eV": 2.85, "resistivity_times_mean_free_path_along_best_axis_1e-16_ohm_m2": 19.8, "resistivity_times_mean_free_path_along_worst_axis_1e-16_ohm_m2": null, "spin_polarisation_of_current_percent": 21}, "structure": {"cell": {"a": 3.871, "b": 15.357, "c": 10.334}, "sites": [["Cs", "4c", 0, 0.2589, 0.25], ["Pt", "4c", 0, 0.5355, 0.25], ["Np", "4a", 0, 0, 0], ["S", "4c", 0, 0.9475, 0.25], ["S", "8f", 0, 0.3802, 0.5503]], "relaxed_in": "r²SCAN+rVV10", "starting_structure": "a calculated one from the Alexandria database"}, "ground_state": {"method": "r²SCAN+rVV10", "program": "dft", "energy_above_hull_meV_per_atom": 84, "magnetic_order": "ferromagnetic", "kind_of_order_is_decided_in_this_method": false}, "notes_on_the_results": {"notes": ["The plasma frequency is 2.85 eV along a, 0.92 along c and 0.24 along b, with a root mean square of 1.73.", "The resistivity times λ is 19.8 × 10⁻¹⁶ Ω m² along a, 159 along c and 2200 along b, with a harmonic mean of 52.3. A product of over 999 isn't given as a value, since it is only rough, and the k-mesh's noise can make it far too low.", "The mean plasma frequency is 1.35 eV for the majority spin and 1.09 eV for the minority spin, which add in squares. In these sums the two spins have 0.21 and 0.09 states per eV and atom, with root-mean-square velocities of 2.90 and 3.55 × 10⁵ m/s. With one relaxation time, the current's spin polarisation is 21%, in favour of the majority spin.", "The remaining notes are on the crystal's structure and ground state.", "The magnetic order is undecided, since the lowest states are too close to rank with confidence.", "Spin–orbit coupling takes the ground state's density of states at the Fermi level from 0.31 to 0.38 per eV per atom."]}, "run_times": {"this_property": ["r²SCAN+rVV10 single point with band energies, 5 runs (12 atoms, 320 k-points, spin-polarised): from 1.8 min (bands at 144 k-points) to 3.0 min (bands at 320 k-points) on 16 vCPUs (Intel Xeon), summing to 11 min.", "BoltzTraP2, band interpolation and Boltzmann transport, 3 runs (12 atoms, 10 bands): from 3 s (64 irreducible k-points) to 4 s (327 irreducible k-points) on 4 vCPUs (AMD EPYC), summing to 11 s.", "Together these used 3.0 vCPU-hours."]}}